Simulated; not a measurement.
{"formula": "HfAsSe", "space_group": "Immm", "property": "Bader charges", "method": {"name": "r²SCAN, with Bader's analysis of the density", "program": "our DFT code", "known_error": "In our tests on over 100 crystals, our DFT code's and VASP's mean charges of an element differed by 0.01 e in the median, and by about 0.3 e at most, in perchlorates, where our DFT code's match a calculation with all the electrons."}, "notes": ["A Bader charge is not an oxidation state: in a salt it's usually smaller, and in an alloy it also counts how the atoms share the space.", "Our own script averages the atoms' charges, and gives any maximum of the density on a bond between two like atoms of a non-metal or metalloid to those atoms.", "Electrons between the atoms, as in an electride, count as an atom's unless the density has a maximum there.", "The values leave out spin–orbit coupling."], "values": {"mean_charges_e": {"Hf": 1.89, "As": -0.86, "Se": -1.03}, "mean_basin_volumes_Å3": {"Hf": 13.3, "As": 22.9, "Se": 24.3}}, "structure": {"cell": {"a": 3.657, "b": 5.206, "c": 12.719}, "sites": [["Hf", "4i", 0, 0, 0.3686], ["As", "4g", 0, 0.2376, 0], ["Se", "4j", 0.5, 0, 0.2113]], "relaxed_in": "r²SCAN", "starting_structure": "a calculated one from the Alexandria database"}, "ground_state": {"method": "r²SCAN", "program": "our DFT code", "energy_above_hull_meV_per_atom": 9, "magnetic_order": "none"}, "run_times": {"this_property": ["Our DFT code, r²SCAN single point with Bader charges (6 atoms, 768 k-points): 31 s on 4 vCPUs (AMD EPYC)."]}}